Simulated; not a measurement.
{"formula": "Ta4V2Au3C3", "space_group": "C2/c", "property": "electric field gradients and quadrupole couplings", "method": {"name": "r²SCAN", "program": "dft", "known_error": "These runs use's own PAW data, which differ from the ground state's."}, "notes": ["The gradients are for atoms at rest. Vzz is the tensor's principal value of largest size. A coupling is the size of eQVzz/h, for the isotope's tabulated quadrupole moment Q (Stone, IAEA, INDC(NDS)-0833, 2021). A site's number counts its element's sites in the structure's order.", "Spin–orbit coupling is left out, which can move the gradients at and beside Ta and Au. In our tests it moved some heavy elements' by next to nothing, and Bi's in Bi₂Se₃ by over half."], "caution": "Some of these results are doubtful; see the notes after them.", "structure": {"cell": {"a": 9.256, "b": 5.346, "c": 13.903, "beta": 102.78}, "sites": [["Ta", "8f", 0.1128, 0.0825, 0.0891], ["Ta", "8f", 0.2202, 0.0835, 0.411], ["V", "8f", 0.0586, 0.4163, 0.9241], ["Au", "4e", 0, 0.8941, 0.25], ["Au", "8f", 0.1557, 0.4275, 0.2498], ["C", "4c", 0.25, 0.25, 0], ["C", "8f", 0.0824, 0.2528, 0.5]], "relaxed_in": "r²SCAN", "starting_structure": "a calculated one from the Open Quantum Materials Database"}, "values": {"sites": {"Ta1": {"Vzz_1e21_V_per_m2": 7.46, "asymmetry": 0.02, "isotope": "181Ta", "quadrupole_coupling_size_MHz": 572, "highest_NQR_line_MHz": 123}, "Ta2": {"Vzz_1e21_V_per_m2": 7.53, "asymmetry": 0.02, "isotope": "181Ta", "quadrupole_coupling_size_MHz": 577, "highest_NQR_line_MHz": 124}, "V": {"Vzz_1e21_V_per_m2": 1.33, "asymmetry": 0.19, "isotope": "51V", "quadrupole_coupling_size_MHz": 1.68, "highest_NQR_line_MHz": 0.358}, "Au1": {"Vzz_1e21_V_per_m2": -34.6, "asymmetry": 0.19, "Vzz_axis": "at 40° to its shortest bond (to Ta)", "isotope": "197Au", "quadrupole_coupling_size_MHz": 457, "highest_NQR_line_MHz": 230}, "Au2": {"Vzz_1e21_V_per_m2": -34.5, "asymmetry": 0.19, "Vzz_axis": "at 40° to its shortest bond (to Ta)", "isotope": "197Au", "quadrupole_coupling_size_MHz": 457, "highest_NQR_line_MHz": 230}, "C1": {"Vzz_1e21_V_per_m2": 0.07, "asymmetry": 0.91}, "C2": {"Vzz_1e21_V_per_m2": -0.06, "asymmetry": 0.4}}}, "ground_state": {"method": "r²SCAN", "program": "dft", "energy_above_hull_meV_per_atom": 38, "magnetic_order": "none"}, "notes_on_the_results": {"notes": ["By Löwdin's projections in the DFT code, Au1's d orbitals hold 9.56 electrons, and dxy + dx²−y² − (dxz + dyz)/2 − dz² is +0.09, with z along the axis of Vzz; Au2's d orbitals hold 9.56 electrons, and dxy + dx²−y² − (dxz + dyz)/2 − dz² is +0.09, with z along the axis of Vzz. These counts move charge from anions to cations, so they compare only between sites with like neighbours, and to about 0.03 electron. A positive imbalance makes Vzz more positive, but uneven p orbitals, which aren't counted, often outweigh it.", "The gradient at Au1 and Au2 is less sure than the known error says. Those of linear gold(I) were 11 to 38% too small, and those of square-planar gold(III) up to 1.9 mm/s off, most of all where the measured one is near zero.", "At Ta1, Ta2, V, C1 and C2, a coarser mesh of k-points may change the gradient by up to a quarter, or by 0.04 × 10²¹ V/m² where it is small.", "Where the asymmetry is near 1, Vzz's sign and axis say little."]}, "run_times": {"this_property": ["r²SCAN single point with electric field gradients (24 atoms, 576 k-points): 2.6 min on 16 vCPUs (Intel Xeon).", "r²SCAN single point with electric field gradients on a coarser k-mesh as a check (24 atoms, 300 k-points): 7.2 min on 4 vCPUs (Intel Xeon).", "r²SCAN single point (24 atoms, 300 k-points): 30 s on 16 vCPUs (AMD EPYC).", "Together these used 79 vCPU-minutes."]}}